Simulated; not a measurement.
{"formula": "Pb2CeFeO6", "space_group": "R3", "property": "effective masses", "method": {"name": "r²SCAN+U without spin–orbit coupling or phonons, as the bare bands' conductivity masses, averaged over each edge's carriers at 300 K", "program": "The DFT code and BoltzTraP2 26.3.1"}, "notes": ["A carrier's mass is the harmonic mean over directions.", "The distance to the next band is the least at one k-point, among the states within 0.1 eV of the edge.", "The moments are held in their order, which a real crystal may have lost at 300 K. Another order, even of nearly the same energy, can halve or double a heavy mass.", "Values are capped at 50 mₑ. A heavier mass is only rough, and the interpolation's noise can make it far too light.", "These masses can depend strongly on the U, and with the same U two codes differed by a quarter in one of our tests. Real carriers in such a crystal may hop as small polarons, which are left out.", "The remaining notes are on the crystal's structure and ground state.", "In our tests on oxides, the gap in r²SCAN with a U missed measured ones by 0.5 eV on average, and was about as often too wide as too narrow.", "r²SCAN+U can choose the wrong magnetic order, or give one to a crystal that really has none."], "caution": "Some of these results are doubtful; see the notes after them.", "values": {"electron_mass_mₑ": 4.3, "electron_masses_by_direction_mₑ": {"in the ab plane": 4.1, "along c": 4.7}, "electron_density_of_states_mass_mₑ": 4.6, "effective_density_of_conduction_states_at_300_K_per_cm3": 2.4e+20, "distance_to_the_next_conduction_band_of_its_spin_eV": 1.18, "hole_mass_mₑ": 4.9, "hole_masses_by_direction_mₑ": {"in the ab plane": 3.3, "along c": "over 50"}, "hole_density_of_states_mass_mₑ": 11, "effective_density_of_valence_states_at_300_K_per_cm3": 9.4e+20, "distance_to_the_next_valence_band_of_its_spin_eV": 0.29}, "structure": {"cell": {"a": 5.806, "c": 14.737}, "sites": [["Pb", "3a", 0, 0, 0], ["Pb", "3a", 0, 0, 0.4876], ["Ce", "3a", 0, 0, 0.2211], ["Fe", "3a", 0, 0, 0.7183], ["O", "9b", 0.0784, 0.7085, 0.293], ["O", "9b", 0.098, 0.337, 0.7845]], "relaxed_in": "r²SCAN+U (U = 1 eV on Ce and 2.5 eV on Fe)", "starting_structure": "a calculated one from the Alexandria database"}, "ground_state": {"method": "r²SCAN+U", "program": "dft", "energy_above_hull_meV_per_atom": 198, "magnetic_order": "antiferromagnetic"}, "notes_on_the_results": {"notes": ["Holes: 3.32 mₑ in the ab plane and 76 along c, with a harmonic mean of 4.88. Their density-of-states mass, with all bands and valleys, is 11.2 mₑ. At the edge's own wavevector, the next band of its spin lies 0.50 eV lower. Among the states within 0.1 eV of the edge, that vertical distance falls to about 0.29 eV.", "The gap of these bands, 0.28 eV, is well under HSE06's, 0.92, but HSE06 can overstate the gaps of such compounds, so either may be the nearer.", "The real crystal may be a metal, without these band edges.", "The conduction band may be cerium's 4f, which r²SCAN misplaces.", "The magnetic cell is twice as large as the crystal's primitive cell. That folds the bands, so the next band can be the same one, brought from another wavevector."], "on_the_method": {"known_error": "We have no test on magnets or on bands as narrow as its electrons' and holes', whose masses depend strongly on the functional and the U, and whose real carriers often hop as small polarons."}}, "run_times": {"this_property": ["r²SCAN+U single point with band energies, 6 runs (20 atoms, 392 k-points, spin-polarised): from 1.7 min (bands at 35 k-points) to 5.7 min (bands at 238 k-points) on 16 vCPUs (Intel Xeon), summing to 22 min.", "BoltzTraP2, band interpolation and Boltzmann transport (20 atoms, 6 bands, 341 irreducible k-points): 5 s on 4 vCPUs (Intel Xeon).", "Together these used 5.8 vCPU-hours."]}}